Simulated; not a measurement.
{"formula": "Cs2TlNpBr6", "space_group": "Pmmn", "property": "magnetic ordering temperature, exchange couplings and magnons", "method": {"name": "r²SCAN+U (U = 1 eV on Np) fit to collinear orders' energies, with a classical Monte Carlo", "program": "The DFT code and UppASD 6.0.2", "known_error": "Our tests had too few crystals with such spins to give its error."}, "notes": ["These values belong to the calculated collinear order, which may well not be the real one, and another order would have others.", "The couplings are from the energies of collinear orders, with the relaxed crystal held. 13 runs were made, in cells of up to 40 atoms. The k-meshes have 8 to 18 points.", "The Curie–Weiss temperature is much rougher than an ordering temperature, and can have the wrong sign where couplings compete.", "With the same couplings, quantum spins S would have mean-field and Curie–Weiss temperatures (S + 1)/S times as large as these classical ones.", "With a U the couplings and magnons may still be too strong. Classical spins order too low, which can hide that in the temperature.", "The remaining notes are on the crystal's structure and ground state.", "The ground state's moments on neptunium are the spins alone, without the orbital moments that spin–orbit coupling brings. The real moments on neptunium, and their order, may be quite different, or they may vanish.", "With spin–orbit coupling a gap in r²SCAN+U is usually too narrow, so it needn't be nearer the real one than the gap without.", "r²SCAN+U can choose the wrong magnetic order, or give one to a crystal that really has none."], "caution": "Some of these results are doubtful; see the notes after them.", "structure": {"origin_choice": 2, "cell": {"a": 8.255, "b": 12.08, "c": 9.078}, "sites": [["Cs", "4e", 0.25, 0.0326, 0.1962], ["Tl", "2a", 0.25, 0.25, 0.7094], ["Np", "2b", 0.25, 0.75, 0.786], ["Br", "4e", 0.25, 0.5103, 0.7933], ["Br", "4f", 0.0117, 0.25, 0.4232], ["Br", "4f", 0.506, 0.25, 0.9828]], "relaxed_in": "r²SCAN+U (U = 1 eV on Np)", "starting_structure": "a calculated one from the Alexandria database"}, "values": {"curie_temperature_K": null}, "ground_state": {"method": "r²SCAN+U", "program": "dft", "energy_above_hull_meV_per_atom": 33, "magnetic_order": "ferromagnetic", "kind_of_order_is_decided_in_this_method": false}, "notes_on_the_results": {"notes": ["The fit is too poor for any of the figures below to be given as a value. Such a misfit comes from couplings of more than two spins, from orbitals that are filled differently in different orders, or from longer couplings than could be fitted.", "They are fitted to E = −Σ J e·e over pairs of unit vectors, so a positive J favours parallel spins. There are 4 couplings, out to 9.1 Å, which take in those of longer bonds. Of the couplings, 3 are too small to tell from none, and taken as none. The fit misses the energies by 0.04 meV per spin, where those energies span 0.10 meV per spin. The spins are Np 4.0 μB, by the orders' net moments. Spin–orbit coupling is left out, and the functional describes the f moments of Np badly, so what follows may be far from the truth.", "The chief couplings in meV, each with the first atom's number of such neighbours: Np–Np −0.01 (2 at 9.08 Å).", "All of one atom's couplings add up to: Np −0.02 meV.", "Cooled in UppASD, the model ends in a spiral or canted state, 0.02 meV per spin below this order. In that state the Np–Np pairs at 9.08 Å that are parallel in this order have a mean cosine of −1.00. The gain is under twice what the fit misses its own energies by, so it doesn't show which state is really lower.", "In a classical Monte Carlo (UppASD) it is disordered even at a twenty-fifth of the 0.09 K of mean field, so no ordering temperature or magnons are given. Its couplings of over a twentieth of the strongest join the spins only into chains. The Curie–Weiss temperature is −0.09 K for these classical spins.", "The remaining notes are on the crystal's structure and ground state.", "The magnetic order is undecided, since the lowest states are too close to rank with confidence. The spins lie 8.3 Å or more apart and hardly couple, so they would be paramagnetic at all but the lowest temperatures."]}, "run_times": {"this_property": ["r²SCAN+U single point, 2 runs (20 atoms, 18 k-points, spin-polarised): 2.2 to 2.8 min each on 4 vCPUs (Intel Xeon).", "r²SCAN+U single point, 11 runs (40 atoms, spin-polarised): from 52 s (9 k-points) to 2.3 min (8 k-points) on 16 vCPUs (Intel Xeon), summing to 17 min.", "UppASD, classical Heisenberg Monte Carlo temperature scan with the model's ground state (2 spins and 2 couplings per cell, supercells of some thousands of spins): 20 s on 16 vCPUs (AMD EPYC).", "Together these used 4.9 vCPU-hours."]}}